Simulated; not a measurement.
{"formula": "WSi", "space_group": "P2_13", "property": "orbital make-up of the electronic states", "method": {"name": "r²SCAN, with Löwdin's projections of the states", "program": "our DFT code", "known_error": "In our tests on 61 crystals, our DFT code and VASP agreed within 0.05 eV on a centre and 1 point on a share nine times in ten, but another choice of orbitals often changes a share by 10 to 60% of itself, and typically moves a centre by 0.1 eV, or by 0.3 for an early metal's d and 0.7 for a metal's p."}, "notes": ["Our DFT code projects the states on free atoms' orbitals, made orthogonal by Löwdin's method, and our own script averages over energy, so counts and shares are approximate.", "A shell's centre is the mean energy of the middle 80% of its filled states, over all its element's atoms, and its marks are the means around their 10% and 90% points. Its count includes its share of the bonds, so a formally empty shell has one too.", "Energies are from the Fermi level, and states are counted down to −17 eV. A shell may have gaps between its marks, so its centre is a mean and needn't be a level. Weight in a distant band can pull a mark far out, and the centre too.", "Densities of states are of both spins, and are converged to about 5%, except beside narrow peaks and in dips. Those at the Fermi level are averaged over about 0.1 eV, so beside a steep edge they take in its tail.", "The rest of the states lies in shells that aren't named, such as most elements' outer s, or in no orbital, as between the atoms. Most metals' empty p shells aren't projected on, so their neighbours' counts and shares take in part of that weight.", "These states are calculated without spin–orbit coupling, which would split W 5d."], "caution": "The crystal's structure or ground state is in some doubt; see the notes after the results.", "structure": {"cell": {"a": 4.86}, "sites": [["W", "4a", 0.1133, 0.1133, 0.1133], ["Si", "4a", 0.4023, 0.4023, 0.4023]], "relaxed_in": "r²SCAN", "starting_structure": "a calculated one from the Alexandria database"}, "values": {"filled_shells": {"W 5d": {"electrons_per_atom": 5.2, "centre_eV": -3.21, "lower_mark_eV": -7.1, "upper_mark_eV": -0.7}, "Si 3p": {"electrons_per_atom": 2.7, "centre_eV": -4.46, "lower_mark_eV": -8.6, "upper_mark_eV": -1.7}}, "states_at_the_fermi_level_per_eV_per_atom": 0.52, "mean_states_per_eV_per_atom_in_ranges_from_the_fermi_level": {"−1.5 to 0 eV": 0.43, "−0.3 to 0 eV": 0.55, "0 to 0.3 eV": 0.55, "0 to 1.5 eV": 0.54}, "shares_at_the_fermi_level_percent": {"W 5d": 82, "Si 3p": 10, "the rest": 8}, "states_at_the_fermi_level_per_eV_per_atom_of_its_element": {"W 5d": 0.86, "Si 3p": 0.1}}, "ground_state": {"method": "r²SCAN", "program": "our DFT code", "energy_above_hull_meV_per_atom": 78, "magnetic_order": "none"}, "notes_on_the_results": {"notes": ["Within 1.5 eV of the Fermi level the density of states, per eV and atom and averaged over about 0.1 eV, is highest (0.63) at +1.00 eV. Within 1.5 eV of the Fermi level it is lowest (0.27) at −1.00 eV.", "The remaining notes are on the crystal's structure and ground state.", "Another structure of this formula, one from Alexandria in space group P4/nmm, lies 71 meV per atom below the crystal."]}, "run_times": {"this_property": ["Our DFT code, r²SCAN single point with density of states (8 atoms, 7×7×7 k-mesh, 14×14×14 k-mesh for the density of states): 30 s on 4 vCPUs (AMD EPYC)."]}}